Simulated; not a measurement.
{"material": "amorphous SiO₂/largely crystalline HfO₂ with an oxide layer of 50% Nb and 50% Y", "family": "dipole layers between amorphous silica and largely crystalline hafnia", "design": {"dopant": "Nb", "codopant": "Y", "share": 50}, "added_cations_1e14_per_cm2": {"Nb": 3.63, "Y": 3.63}, "method": "Learned potentials made this structure. NEP89 quenched the two films, and PET-MAD relaxed them, and then, with every mass set to 25 u, melted the middle of the stack at 5000 K, held it at 3200 K for 4.5 ps, cooled it to 1400 K in 9 ps and then to 100 K, and relaxed it. r²SCAN at 500 eV (PAW, Γ point, dipole correction) then relaxed it for up to 12 steps, towards 0.12 eV/Å. Atoms tagged 0 stayed where the potentials put them, and those tagged 2 moved as one body. The undoped stacks' and crystalline oxides' values were calculated beforehand in the DFT code, with the same PAW files. A threshold shift is the vacuum step of a blank, which is the same stack with a layer of HfO₂, less this stack's.", "check_against_measurements": "This method missed its check: for six elements, differences between mean shifts were 0.32 V off, where 0.25 was allowed and predicting no change gives 0.44. That supports a large change's direction, and not its size. The other quantities are unchecked. No measured shift was compared for Nb. Measured with Y alone, in other stacks: −0.14 V for 0.1 nm of its oxide, and −0.22 V for 0.7 nm (Zheng et al., IEEE Transactions on Electron Devices, 2022).", "limits": "There is no silicon channel, gate metal or fixed charge, and the layer was put at the interface by hand. The potentials have no explicit long-range electrostatics. PET-MAD's energies favour large dipoles more than r²SCAN's do, so it probably exaggerates differences between layers. The slab's free faces can set its gap. The melt's height is fixed by an assumed volume for each oxide, which the added thickness mostly repeats.", "note": "This is one small glass. Its step scatters from glass to glass by 0.6 to 1.2 V, depending on the layer, so only the mean of many is a prediction. A state's shares are as the DFT code divides it among the atoms, and another division would give other shares.", "zero_of_the_shifts": "The blank only adds HfO₂ to HfO₂, which should shift nothing, yet its vacuum step lies 0.26 ± 0.05 V from that of the stack with no layer, for an unknown cause. So the zero of these shifts is unsure by about that much, and those from the blank were mostly more negative than the measured ones. This layer's mean shift is negative from the blank and positive from the stack with no layer, so the calculation doesn't show which way it moves a threshold.", "threshold_shift_of_all_cells_V": {"mean": -0.158, "standard_error": 0.061, "cells": 126, "mean_from_the_stack_with_no_layer": 0.104}, "r2SCAN": {"vacuum_step_hafnia_less_silica_eV": -1.43, "slab_gap_eV": 4.078, "highest_filled_state_shares": {"O": 0.96, "Si": 0.0, "Hf": 0.04, "Y": 0.0, "Nb": 0.0}, "lowest_empty_state_shares": {"O": 0.3, "Si": 0.0, "Hf": 0.02, "Y": 0.02, "Nb": 0.66}, "threshold_shift_V": 0.479, "largest_force_left_eV_per_angstrom": 0.227, "dopants": {"Nb": {"effective_coordination_number": 4.51, "oxygen_bond_angstrom": 1.902, "share_of_its_oxygens_on_Si": 0.11, "share_of_its_oxygens_on_Hf": 0.5}, "Y": {"effective_coordination_number": 5.44, "oxygen_bond_angstrom": 2.266, "share_of_its_oxygens_on_Si": 0.14, "share_of_its_oxygens_on_Hf": 0.57}}, "Si_O_Si_bridges": 46, "oxygens_on_one_Si": 4, "O_O_bonds": 0}, "structure_from_the_learned_potentials": {"cell_angstrom": [10.5, 10.5, 29.0], "elements": "O O O O Si O O Si O O O Si O O Si O O Si O O O O O O O O O O Si O Si O Si O O Si O Si O O O O Si O Si O O Si O O Si Si Si O O Si O O O O O Si Si O Si Si O Si Si Si O O O O O O O O O O Hf Hf Hf Hf Hf O Hf O O Hf Hf O O O O O O O O Hf O O O Hf Hf O Hf O O Hf Hf O Hf O O Hf O O O O O O Hf O O Hf Hf Hf O O Hf Hf Hf O Hf O O O O O O O O O O O Y O Nb O O O O O O Nb Y O Y O O Nb O Nb O O O Y", "tags": "010000101011000010001100101101100111011101101010101010001111111000110110212121212221211122121222221122121221111222212111122112112111222211111221111111111111111111111111", "positions_angstrom": [[1.927, 1.31, 7.41], [8.795, 9.246, 12.725], [3.949, 4.829, 5.638], [0.362, 1.265, 5.289], [1.901, 1.433, 5.777], [4.692, 8.739, 5.154], [6.887, 5.66, 12.493], [2.369, 4.428, 5.768], [8.512, 4.253, 10.894], [0.579, 6.617, 7.212], [0.97, 3.917, 11.965], [5.631, 5.334, 11.521], [9.398, 4.539, 6.989], [5.057, 4.369, 7.839], [8.849, 8.543, 5.834], [2.846, 0.21, 5.262], [0.937, 9.346, 11.656], [0.757, 1.27, 8.526], [10.086, 7.746, 5.113], [2.122, 8.178, 5.633], [9.546, 0.705, 11.413], [8.862, 4.253, 13.676], [7.41, 8.107, 5.201], [7.438, 3.297, 8.215], [5.502, 2.626, 9.816], [5.612, 6.641, 6.448], [4.958, 7.884, 9.258], [2.627, 8.115, 10.236], [5.364, 5.053, 6.408], [9.539, 6.153, 11.835], [4.502, 2.708, 11.083], [6.166, 9.104, 7.272], [8.04, 3.655, 6.738], [3.018, 2.984, 10.565], [0.116, 5.072, 9.335], [9.096, 8.05, 9.011], [9.86, 1.13, 7.721], [0.373, 0.24, 12.254], [4.563, 1.218, 11.757], [0.692, 2.404, 9.662], [2.357, 2.89, 5.215], [8.414, 9.191, 9.959], [8.398, 5.028, 12.38], [6.804, 4.389, 5.927], [1.494, 2.749, 11.044], [1.598, 4.3, 7.224], [4.695, 9.112, 11.585], [5.981, 8.136, 5.965], [6.907, 0.147, 11.448], [1.528, 5.65, 5.014], [5.364, 10.48, 11.028], [9.491, 1.085, 6.134], [6.104, 3.858, 8.971], [8.904, 10.156, 5.682], [3.611, 9.394, 7.46], [0.962, 7.053, 5.695], [4.959, 3.932, 12.052], [0.16, 8.038, 9.436], [8.539, 6.578, 9.403], [1.208, 10.384, 9.304], [6.154, 5.108, 10.003], [8.392, 10.027, 11.367], [4.165, 7.862, 10.679], [8.875, 8.168, 7.408], [4.966, 9.235, 8.351], [0.256, 5.11, 7.727], [4.499, 6.503, 11.484], [9.392, 5.516, 10.303], [3.306, 9.262, 5.861], [1.266, 8.984, 10.115], [5.162, 10.457, 9.403], [8.444, 2.309, 5.914], [2.524, 6.596, 23.924], [0.441, 2.818, 17.919], [2.52, 1.347, 23.927], [0.583, 0.234, 18.417], [6.022, 9.036, 23.983], [9.576, 2.84, 20.162], [4.269, 1.386, 21.973], [2.459, 0.247, 20.29], [9.523, 5.225, 22.453], [4.272, 2.639, 23.557], [0.773, 7.888, 23.555], [9.487, 4.203, 18.686], [7.771, 7.889, 23.554], [2.497, 2.707, 19.757], [0.787, 6.951, 19.874], [9.47, 0.285, 20.32], [7.771, 1.389, 21.972], [0.772, 2.638, 23.556], [0.696, 1.619, 19.898], [2.523, 9.036, 23.986], [0.351, 7.857, 14.634], [0.774, 4.11, 22.167], [0.768, 1.387, 21.971], [2.523, 3.788, 23.984], [9.521, 6.593, 23.925], [7.77, 6.638, 21.97], [4.258, 0.255, 18.41], [2.486, 9.593, 18.574], [6.02, 6.595, 23.925], [9.522, 3.784, 23.978], [2.458, 5.562, 20.261], [2.525, 10.475, 22.458], [9.353, 9.301, 18.275], [6.022, 1.346, 23.927], [6.022, 5.225, 22.454], [6.154, 4.494, 16.421], [9.502, 5.5, 20.304], [7.732, 6.882, 19.889], [4.259, 1.64, 19.842], [7.772, 9.362, 22.167], [6.022, 10.475, 22.457], [9.523, 9.033, 23.978], [6.023, 3.787, 23.982], [7.781, 1.551, 19.845], [4.27, 6.636, 21.968], [3.795, 9.31, 14.509], [5.891, 8.018, 20.054], [2.203, 0.145, 16.444], [4.425, 5.503, 18.424], [4.272, 4.109, 22.168], [4.272, 7.887, 23.555], [7.921, 7.998, 14.699], [2.998, 4.416, 16.056], [7.773, 2.639, 23.556], [5.942, 9.469, 18.587], [6.14, 4.262, 18.58], [4.272, 9.36, 22.168], [2.478, 7.297, 16.225], [0.544, 1.184, 16.505], [4.175, 6.899, 19.84], [9.524, 10.474, 22.455], [0.776, 9.361, 22.168], [2.523, 5.224, 22.455], [7.772, 4.111, 22.166], [6.028, 0.264, 20.314], [5.155, 6.754, 15.273], [7.847, 5.571, 18.261], [7.726, 0.152, 18.364], [9.405, 7.794, 16.763], [9.523, 1.342, 23.928], [0.771, 6.636, 21.97], [7.558, 8.154, 18.28], [9.506, 8.037, 19.908], [9.573, 10.295, 16.176], [2.803, 0.709, 14.294], [0.174, 5.346, 15.774], [4.562, 3.527, 16.016], [5.873, 8.938, 16.567], [0.893, 8.258, 18.143], [6.165, 5.464, 20.302], [1.178, 2.3, 15.014], [7.867, 3.02, 18.323], [0.617, 5.664, 18.255], [4.233, 8.166, 15.867], [2.494, 4.346, 18.307], [0.335, 0.044, 13.855], [7.149, 6.917, 16.338], [1.544, 1.386, 12.041], [4.058, 8.262, 18.131], [0.635, 6.981, 16.411], [2.489, 8.111, 20.081], [9.417, 9.012, 14.584], [4.382, 2.145, 14.822], [5.953, 2.765, 19.969], [4.482, 2.923, 17.834], [0.456, 4.084, 14.028]]}, "structure_after_r2SCAN": {"cell_angstrom": [10.5, 10.5, 29.0], "elements": "O O O O Si O O Si O O O Si O O Si O O Si O O O O O O O O O O Si O Si O Si O O Si O Si O O O O Si O Si O O Si O O Si Si Si O O Si O O O O O Si Si O Si Si O Si Si Si O O O O O O O O O O Hf Hf Hf Hf Hf O Hf O O Hf Hf O O O O O O O O Hf O O O Hf Hf O Hf O O Hf Hf O Hf O O Hf O O O O O O Hf O O Hf Hf Hf O O Hf Hf Hf O Hf O O O O O O O O O O O Y O Nb O O O O O O Nb Y O Y O O Nb O Nb O O O Y", "tags": "010000101011000010001100101101100111011101101010101010001111111000110110212121212221211122121222221122121221111222212111122112112111222211111221111111111111111111111111", "positions_angstrom": [[1.927, 1.31, 7.41], [8.676, 9.266, 12.339], [3.949, 4.829, 5.638], [0.362, 1.265, 5.289], [1.901, 1.433, 5.777], [4.692, 8.739, 5.154], [6.823, 5.475, 12.497], [2.369, 4.428, 5.768], [8.439, 4.206, 10.737], [0.579, 6.617, 7.212], [1.05, 4.126, 11.79], [5.538, 5.313, 11.504], [9.398, 4.539, 6.989], [5.057, 4.369, 7.839], [8.849, 8.543, 5.834], [2.846, 0.21, 5.262], [0.82, 9.545, 11.737], [0.757, 1.27, 8.526], [10.086, 7.746, 5.113], [2.122, 8.178, 5.633], [9.362, 0.788, 11.055], [8.846, 3.876, 13.46], [7.41, 8.107, 5.201], [7.438, 3.297, 8.215], [5.483, 2.625, 9.818], [5.612, 6.641, 6.448], [4.866, 7.895, 9.269], [2.53, 8.168, 10.376], [5.364, 5.053, 6.408], [9.47, 5.975, 11.908], [4.4, 2.705, 11.011], [6.166, 9.104, 7.272], [8.04, 3.655, 6.738], [2.94, 2.917, 10.412], [0.092, 5.145, 9.331], [9.013, 8.093, 9.006], [9.86, 1.13, 7.721], [0.036, 0.419, 12.116], [4.392, 1.228, 11.71], [0.602, 2.49, 9.562], [2.357, 2.89, 5.215], [8.143, 9.278, 9.702], [8.306, 4.786, 12.298], [6.804, 4.389, 5.927], [1.408, 2.862, 10.924], [1.598, 4.3, 7.224], [4.684, 9.124, 11.587], [5.981, 8.136, 5.965], [6.776, 0.307, 11.358], [1.528, 5.65, 5.014], [5.24, 10.52, 11.002], [9.491, 1.085, 6.134], [6.099, 3.851, 8.969], [8.904, 10.156, 5.682], [3.611, 9.394, 7.46], [0.962, 7.053, 5.695], [4.771, 3.945, 11.995], [0.034, 8.179, 9.562], [8.494, 6.632, 9.485], [1.234, 10.44, 9.357], [6.092, 5.108, 10.0], [8.2, 10.129, 11.079], [4.098, 7.888, 10.705], [8.875, 8.168, 7.408], [4.966, 9.235, 8.351], [0.256, 5.11, 7.727], [4.458, 6.524, 11.497], [9.349, 5.511, 10.304], [3.306, 9.262, 5.861], [1.194, 9.077, 10.229], [5.074, 10.475, 9.38], [8.444, 2.309, 5.914], [1.689, 7.033, 23.382], [-0.368, 3.195, 17.338], [1.685, 1.784, 23.384], [-0.172, 0.661, 17.884], [5.186, 9.473, 23.44], [8.781, 3.247, 19.617], [3.434, 1.823, 21.43], [1.648, 0.696, 19.764], [8.687, 5.662, 21.91], [3.437, 3.076, 23.014], [-0.062, 8.325, 23.012], [8.681, 4.59, 18.129], [6.936, 8.326, 23.012], [1.688, 3.152, 19.155], [-0.014, 7.366, 19.364], [8.638, 0.668, 19.719], [6.936, 1.826, 21.429], [-0.063, 3.075, 23.013], [-0.083, 2.069, 19.33], [1.687, 9.474, 23.444], [-0.234, 8.167, 14.281], [-0.062, 4.547, 21.624], [-0.067, 1.824, 21.428], [1.687, 4.224, 23.442], [8.686, 7.03, 23.382], [6.934, 7.075, 21.427], [3.458, 0.652, 17.893], [1.677, 9.991, 18.072], [5.185, 7.032, 23.382], [8.687, 4.221, 23.435], [1.665, 5.966, 19.701], [1.689, 10.912, 21.915], [8.549, 9.799, 17.842], [5.186, 1.783, 23.384], [5.187, 5.662, 21.911], [5.456, 4.778, 15.914], [8.646, 5.898, 19.769], [6.94, 7.296, 19.345], [3.44, 2.061, 19.303], [6.936, 9.798, 21.624], [5.187, 10.912, 21.914], [8.687, 9.47, 23.435], [5.187, 4.224, 23.439], [6.946, 1.98, 19.307], [3.435, 7.073, 21.425], [2.945, 9.358, 14.086], [5.076, 8.433, 19.498], [1.47, 0.298, 16.024], [3.632, 5.918, 17.844], [3.436, 4.546, 21.625], [3.436, 8.324, 23.012], [7.111, 8.647, 14.192], [2.325, 4.733, 15.315], [6.937, 3.076, 23.013], [5.14, 9.877, 18.056], [5.335, 4.682, 18.068], [3.437, 9.796, 21.625], [1.732, 7.304, 15.939], [-0.127, 1.478, 15.916], [3.36, 7.291, 19.304], [8.688, 10.912, 21.912], [-0.059, 9.798, 21.626], [1.687, 5.661, 21.912], [6.936, 4.548, 21.623], [5.206, 0.69, 19.784], [4.43, 6.974, 14.844], [7.034, 6.0, 17.712], [6.87, 0.597, 17.824], [8.618, 8.184, 16.192], [8.687, 1.78, 23.385], [-0.064, 7.073, 21.428], [6.808, 8.611, 17.771], [8.71, 8.44, 19.406], [8.789, 10.67, 15.804], [2.389, 0.925, 14.018], [-0.655, 5.624, 15.391], [3.914, 3.824, 15.489], [5.033, 9.21, 16.082], [0.079, 8.646, 17.638], [5.328, 5.9, 19.764], [0.935, 2.563, 14.681], [7.039, 3.437, 17.826], [-0.201, 6.032, 17.804], [3.408, 8.297, 15.478], [1.709, 4.773, 17.661], [-0.314, 0.428, 13.699], [6.427, 7.416, 15.792], [1.256, 1.541, 11.962], [3.209, 8.634, 17.626], [-0.146, 7.27, 15.99], [1.679, 8.522, 19.599], [8.785, 9.326, 14.296], [3.972, 2.306, 14.479], [5.122, 3.196, 19.458], [3.67, 3.335, 17.32], [0.422, 4.477, 13.802]]}, "run_times": ["melt and quench of 2 cells with the learned potential PET-MAD, 64 runs (168 atoms): 2,430 to 6,181 s each on 4 vCPUs (AMD EPYC, Intel Xeon).", "r²SCAN relaxation, 128 runs (168 atoms): 105 to 1,023 s each on 16 vCPUs (AMD EPYC, Intel Xeon).", "HSE06 single point, 4 runs (168 atoms): 433 to 1,474 s each on 16 vCPUs (AMD EPYC, Intel Xeon)."]}